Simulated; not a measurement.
{"formula": "BaRh2In", "space_group": "P6_3/mmc", "property": "Bader charges", "method": {"name": "r²SCAN, with Bader's analysis of the density", "program": "our DFT code", "known_error": "In our tests on over 100 crystals, our DFT code's and VASP's mean charges of an element differed by 0.01 e in the median, and by about 0.3 e at most, in perchlorates, where our DFT code's match a calculation with all the electrons."}, "notes": ["A Bader charge is not an oxidation state: in a salt it's usually smaller, and in an alloy it also counts how the atoms share the space.", "Our own script averages the atoms' charges, and gives any maximum of the density on a bond between two like atoms of a non-metal or metalloid to those atoms.", "Electrons between the atoms, as in an electride, count as an atom's unless the density has a maximum there."], "caution": "The crystal's structure or ground state is in some doubt; see the notes after the results.", "structure": {"cell": {"a": 4.644, "c": 11.108}, "sites": [["Ba", "2c", "1/3", "2/3", 0.25], ["Rh", "4f", "1/3", "2/3", 0.5171], ["In", "2a", 0, 0, 0]], "relaxed_in": "r²SCAN", "starting_structure": "a calculated one from the Alexandria database"}, "values": {"mean_charges_e": {"Ba": 1.25, "Rh": -0.74, "In": 0.23}, "mean_basin_volumes_Å3": {"Ba": 30.4, "Rh": 24.4, "In": 24.6}}, "ground_state": {"method": "r²SCAN", "program": "our DFT code", "energy_above_hull_meV_per_atom": 13, "magnetic_order": "none"}, "notes_on_the_results": {"notes": ["The remaining notes are on the crystal's structure and ground state.", "Another structure of this formula, one from Alexandria in space group R-3m, lies 6 meV per atom below the crystal."]}, "run_times": {"this_property": ["Our DFT code, r²SCAN single point with Bader charges (8 atoms, 605 k-points): 23 s on 4 vCPUs (AMD EPYC)."]}}